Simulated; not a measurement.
{"step": "AlCpI2* → AlCpI* + I*", "abbreviations": {"Cp": "cyclopentadienyl, C5H5"}, "face": "θ-CuAl₂(001)", "about": "Part of a network of reactions for the thermal atomic layer deposition of CuAl2 on itself. The slab was cut from the crystal at rev-vdW-DF2's lattice (a = 6.044, c = 4.870 Å), and is 7.1 Å thick, with its lowest 55% of atoms held and Al outermost. In rev-vdW-DF2 it had the lowest surface energy of 29 endings of 9 low-index faces that aren't polar, each in its smallest cell, at chemical potentials midway between those of the film's equilibria with its two neighbouring solids. In rev-vdW-DF2's tests of this slab with Cl, CO and an adatom, a finer k-mesh than the energies' moved an energy of adsorption by up to 0.07 eV (5.8%), a wider cell (where the site was the same) by 0.02 eV (1.8%), and more held layers by 0.10 eV (8.0%), where the percentages are of those energies' mean size. The film is taken to be this form of the crystal, though it may grow in another, or be amorphous.", "method": "Plane-wave PAW DFT in our DFT code. rev-vdW-DF2 made the structures and vibrations, from starts that learned potentials proposed, and r²SCAN+rVV10, optB88-vdW and RPBE are single points on those structures. optB88-vdW is close kin to rev-vdW-DF2, so their agreement shows little, and RPBE has no dispersion, so it binds large fragments too weakly. A star marks what is adsorbed. Each fragment is alone in its cell on a clean face, where a film that grows is crowded and rough. Energies are electronic, with no zero-point energy unless they say so. The slab is Al64Cu24, with its lowest 48 atoms held, in a cell of 1.46 nm² by 25 Å, with a dipole correction. Its k-mesh is 3×3 for structures and 3×3 for energies, which are extrapolated from a Gaussian smearing of 0.2 eV. Each energy had a search for lower electronic states. rev-vdW-DF2's also tested for a magnet, and the other methods have spin only where it found one. Wavenumbers are with the slab held still, so by the reduced mass the stretch of a bond to one of its atoms is too low, by up to about half where that atom is much the lighter. Reactants and products are each at their lowest found, and apart, from runs that aren't among those timed here. Free molecules and solids were relaxed in rev-vdW-DF2 too, in cells and meshes of their own, and each method has one cutoff for them and the slab. Atoms count as bonded within 1.22 times the sum of their covalent radii plus 0.1 Å, and hollows of different stacking aren't told apart.", "search": "The learned potential PET-MAD began 18 scans and 40 guesses with the bonds half made, and refined the lowest, which it also tried at 24 other places. Another learned potential climbed from 32 copies of the lowest tops. DFT tried 4 of the lowest paths, and a lower one may exist. Moves between sites and conformers are taken to be faster than the step. One calculator jumped between all these structures, which is the likely cause of any warning on its trajectory's energy.", "known_errors": ["Against 15 barriers of small molecules on Ru, Rh, Ir and NiAl, derived from measurements (three are those of functionals that match molecular beams, one of them RPBE), the mean absolute error was 0.41 eV (46% of the mean size) in rev-vdW-DF2, 0.50 (55%) in r²SCAN+rVV10, 0.35 (39%) in optB88-vdW and 0.16 (18%) in RPBE. On average rev-vdW-DF2 put the 7 from the gas 0.56 eV (77%) too low, the 5 splittings on the surface 0.29 eV (31%) too low and the 3 recombinations 0.28 eV (22%) too high. In rev-vdW-DF2, 29 differences between them of over 0.2 eV (0.87 on average) were 58% off, and 86% had the right sign. So rev-vdW-DF2 missed our pass mark (0.2 eV and 25%, with differences under 50% off and 85% right in sign). RPBE met it. Trends between faces are barely tested. No measured case had a halogen, a precursor or a large ligand, or was on Mo or a silicide.", "In all 26 whole reactions that were checked against tabulated enthalpies (of metal halides, carbonyls and RuO₄), all four methods put the way from the gaseous precursor to the film too far uphill, by a mean 1.6 to 1.9 eV a molecule (47% to 57% of the mean size). Their spread doesn't show this error, and how it's shared among the steps is unknown.", "A random 162 steps were searched again on PET-MAD alone, about three times as hard and from another seed. In rev-vdW-DF2 its top was over 0.1 eV lower (about 14% of a typical barrier) in 24, and that much higher in 11. Only 10 of the lower ones were converged saddles that lead to the products, and those were at most 0.5 eV lower.", "As a test of the program alone, VASP made r²SCAN+rVV10 single points on the same structures for 1099 steps of smaller fragments without spin. Its barriers differed from our DFT code's by a mean 0.004 eV (0.6% of their mean size), and by at most 0.03."], "outcome": "The top is a saddle that was converged on DFT's forces, with a negative curvature along its mode. DFT relaxations from its two sides gave the structures before and after it. Those could stop at 0.05 eV/Å, so either may be a shelf and no true minimum.", "top_above_the_reactants_eV": {"rev-vdW-DF2": 0.18, "r²SCAN+rVV10": 0.12, "optB88-vdW": 0.19, "RPBE": 0.17, "range": "0.07 eV, 42% of their mean size (0.07 eV without RPBE)"}, "top_above_the_free_molecule_eV": {"rev-vdW-DF2": -1.95, "r²SCAN+rVV10": -1.86, "optB88-vdW": -2.08, "RPBE": -0.88, "range": "1.20 eV, 71% of their mean size (0.22 eV without RPBE)", "signs": "agree"}, "reaction_energy_eV": {"rev-vdW-DF2": 0.13, "r²SCAN+rVV10": -0.01, "optB88-vdW": 0.22, "RPBE": 0.09, "range": "0.23 eV, 204% of their mean size (0.23 eV without RPBE)", "signs": "too near zero to tell"}, "rates": {"about": "By transition-state theory, at kT/h over the highest in free energy of the top and the two sides, with no tunnelling, diffusion or count of equivalent paths. Where two fragments meet, a constant is per site, and is to be multiplied by both coverages. The adsorbate's atoms vibrate harmonically on a rigid slab, with imaginary modes and those under 50 cm⁻¹ raised to that, which understates the entropy of what is loosely bound.", "°C": [200, 300, 400], "forward": {"rev-vdW-DF2_zero_point_change_to_the_top_eV": 0.0, "rev-vdW-DF2_prefactor_over_the_top_at_300_°C_per_s": "1.4e+12", "log10_rate_constant_per_s": {"rev-vdW-DF2": [10.3, 10.6, 10.8], "r²SCAN+rVV10": [10.9, 11.1, 11.3], "optB88-vdW": [10.2, 10.5, 10.8], "RPBE": [10.4, 10.7, 10.9], "range": [0.7, 0.6, 0.5], "range_without_RPBE": [0.7, 0.6, 0.5]}}, "backward": {"rev-vdW-DF2_zero_point_change_to_the_top_eV": 0.0, "rev-vdW-DF2_prefactor_over_the_top_at_300_°C_per_s": "1.6e+12", "log10_rate_constant_per_s": {"rev-vdW-DF2": [11.7, 11.8, 11.9], "r²SCAN+rVV10": [10.8, 11.0, 11.2], "optB88-vdW": [12.5, 12.5, 12.4], "RPBE": [11.4, 11.5, 11.6], "range": [1.7, 1.5, 1.2], "range_without_RPBE": [1.7, 1.5, 1.2]}}, "from_the_gas": {"about": "Of an ideal gas that is trapped at every collision, and then either leaves or takes this step, on 15 sites a nm².", "collisions_per_site_and_s_at_10_Pa": [4300.0, 3900.0, 3600.0], "log10_chance_per_collision": {"rev-vdW-DF2": [0.0, 0.0, 0.0], "r²SCAN+rVV10": [0.0, 0.0, 0.0], "optB88-vdW": [0.0, 0.0, 0.0], "RPBE": [0.0, 0.0, 0.0], "range": [0.0, 0.0, 0.0], "range_without_RPBE": [0.0, 0.0, 0.0]}}}, "in_rev-vdW-DF2": {"apart": {"AlCpI2*": "Al to 1 Al; I to 1 Al (×2)", "AlCpI*": "Al to 2 Al; I to 1 Al", "I*": "I to 2 Al"}, "along_the_path": {"before": {"eV_against_the_top_on_the_structures_mesh": -0.18, "parting_Al1–I12_Å": 3.01, "bonded": "Al to 1 Al; I to 1 Al (×2)"}, "top": {"eV_against_the_top_on_the_structures_mesh": 0.0, "parting_Al1–I12_Å": 4.48, "bonded": "Al to 2 Al; I to 1 Al (×2)"}, "after": {"eV_against_the_top_on_the_structures_mesh": -0.04, "parting_Al1–I12_Å": 5.0, "bonded": "Al to 2 Al; I to 1 Al (×2)"}}, "at_the_top": {"bonds_to_the_slab_Å": {"Al1–Al(s)": [2.56, 3.07], "I12–Al(s)": [2.63], "I13–Al(s)": [2.75]}, "own_bonds_Å": {"Al1–C2": 2.22, "Al1–C4": 2.18, "C2–C4": 1.43, "Al1–C6": 2.32, "C4–C6": 1.43, "Al1–C8": 2.43, "C6–C8": 1.42, "Al1–C10": 2.36, "C2–C10": 1.42, "C8–C10": 1.42, "Al1–I13": 2.82}, "bader_charge_e": -1.24, "bader_charges_e": {"Al1": 0.99, "C2": -0.25, "C4": -0.28, "C6": -0.21, "C8": -0.15, "C10": -0.17, "I12": -0.73, "I13": -0.73}, "work_function_eV": {"clean": 4.06, "with_it": 4.14}, "largest_move_of_a_slab_atom_Å": 0.53, "wavenumbers_cm-1": "9i 22 27 30 40 53 57 74 91 112 119 165 199 218 428 584 589 772 783 806 834 838 871 881 1000 1002 1048 1053 1114 1243 1336 1342 1414 1419 3116 3127 3138 3145 3154", "structure_Å": "Al1 0.00 0.00 2.48; C2 0.48 -0.04 4.65; H3 0.04 0.73 5.28; C4 -0.13 -1.27 4.26; H5 -1.12 -1.62 4.56; C6 0.79 -1.97 3.42; H7 0.62 -2.94 2.96; C8 1.96 -1.17 3.30; H9 2.83 -1.41 2.69; C10 1.77 0.02 4.04; H11 2.46 0.86 4.10; I12 1.17 4.31 2.90; I13 -2.40 1.41 2.91; Al(s) -1.37 -1.20 0.01; Al(s) 0.73 0.93 0.22; Al(s) 1.42 3.76 0.34; Al(s) -2.60 1.73 0.19"}}, "notes": ["No barrier was sought between the gas and its adsorbed state."], "run_times": ["a search for a fragment's poses with the learned potential PET-MAD (101 atoms): 399 s on 16 vCPUs (AMD EPYC).", "a search for a step's saddles with the learned potential PET-MAD (101 atoms): 693 s on 16 vCPUs (AMD EPYC).", "rev-vdW-DF2 search for a saddle and its ends in our DFT code, with the learned potential PET-MAD choosing the steps, 2 runs (101 atoms): 609 to 1,974 s each on 16 vCPUs (AMD EPYC).", "rev-vdW-DF2 relaxation of a slab in our DFT code (88 atoms): 45 s on 16 vCPUs (AMD EPYC).", "rev-vdW-DF2 single point on a slab in our DFT code, with a search for lower electronic states, 3 runs (88 to 101 atoms): 29 to 328 s each on 16 vCPUs (AMD EPYC).", "r²SCAN+rVV10 single point on a slab in our DFT code, with a search for lower electronic states, 2 runs (88 to 101 atoms): 112 to 142 s each on 16 vCPUs (AMD EPYC).", "optB88-vdW single point on a slab in our DFT code, with a search for lower electronic states, 2 runs (88 to 101 atoms): 32 to 51 s each on 16 vCPUs (AMD EPYC).", "RPBE single point on a slab in our DFT code, with a search for lower electronic states, 2 runs (88 to 101 atoms): 34 to 36 s each on 16 vCPUs (AMD EPYC).", "searches for saddles and their ends with a learned potential, and not DFT (101 atoms): 13 s on one shared H100.", "rev-vdW-DF2 force constants of an adsorbate by finite differences in our DFT code, 3 runs (101 atoms): 566 to 2,594 s each on 16 vCPUs (AMD EPYC, Intel Xeon)."]}